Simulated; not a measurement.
{"layers_of": "N", "formula": "N", "series": "Only the coverage changes.", "face": "RuAl(100)", "about": "Part of a network of reactions for the thermal atomic layer deposition of RuAl on itself. The slab was cut from the crystal at rev-vdW-DF2's lattice (a = 2.993 Å), and is 8.8 Å thick, with its lowest 57% of atoms held and Al outermost. In rev-vdW-DF2 it had the lowest surface energy of 8 endings of 5 low-index faces that aren't polar, each in its smallest cell, at chemical potentials midway between those of the film's equilibria with its two neighbouring solids. In rev-vdW-DF2's tests of this slab with Cl, CO and an adatom, a finer k-mesh than the energies' moved an energy of adsorption by up to 0.02 eV (0.9%), a wider cell (where the site was the same) by 0.02 eV (0.9%), and more held layers by 0.02 eV (1.2%), where the percentages are of those energies' mean size.", "method": "Plane-wave PAW DFT in our DFT code. rev-vdW-DF2 made the structures and vibrations, from starts that learned potentials proposed, and r²SCAN+rVV10, optB88-vdW and RPBE are single points on those structures. optB88-vdW is close kin to rev-vdW-DF2, so their agreement shows little. RPBE has no dispersion, so it binds large fragments too weakly, to the slab and to each other. A star marks what is adsorbed. Energies are electronic, with no zero-point energy unless they say so. PET-MAD ran with D3 dispersion. The slab is Al48Ru36, with its lowest 48 atoms held, in a cell of 1.07 nm² by 22.5 Å, with a dipole correction. Its k-mesh is 2×2 shifted for structures and 3×3 for energies, which are extrapolated from a Gaussian smearing of 0.2 eV. Each energy had a search for lower electronic states. rev-vdW-DF2's also tested for a magnet, and the other methods have spin only where it found one. Each layer is the lowest that was found with every copy whole and touching the slab, and with no atom of the slab over about 1.8 Å from its site. It has to repeat with the cell, so an order that doesn't fit is missed. Copies may not come within bonding distance, of about 1.25 single bonds, except by metal, Si or B atoms, or as bare P. Nothing here tests a layer against breaking up, or against a compound of the film.", "known_errors": ["Against 9 binding energies of H, O and small molecules on Ru, Rh and Ir, derived from measurements, the mean absolute error was 0.33 eV (29% of the mean size) in rev-vdW-DF2, 0.49 (43%) in r²SCAN+rVV10, 0.33 (29%) in optB88-vdW and 0.29 (25%) in RPBE. In rev-vdW-DF2, all of them were too strong. RPBE's error is mostly that of NH₃ and two alkanes, which it binds too weakly or not at all. In rev-vdW-DF2, 7 differences between them of over 0.2 eV (0.61 on average) were 25% off, and 100% had the right sign. So rev-vdW-DF2 missed our pass mark (0.2 eV and 25%, with differences under 50% off and 85% right in sign). Trends between faces are barely tested. No measured case had a halogen, a precursor or a large ligand, or was on Mo or a compound.", "Against the 7 densest layers seen in vacuum on Ru and Rh, the mean absolute error was 0.10 of a layer (17% of the mean size) in rev-vdW-DF2, 0.14 (23%) in r²SCAN+rVV10, 0.10 (17%) in optB88-vdW and 0.08 (14%) in RPBE. Ours end where one more molecule binds by under 30 kT, partly at assumed temperatures, and Cl's and Br's were 56% and 31% too dense in rev-vdW-DF2, though slow sticking may limit the measured ones. Against 2 measured falls of binding with coverage on Ru, the mean absolute error was 0.18 eV (41% of the mean size) in rev-vdW-DF2, 0.15 (34%) in r²SCAN+rVV10, 0.18 (40%) in optB88-vdW and 0.07 (16%) in RPBE. So rev-vdW-DF2 met our pass mark (20% in the layers, and 0.2 eV and 50% in the falls). No measured case was of a large ligand, or on Mo or a compound.", "For 42 random fragments and faces, a search twice as long from another seed differed by 0.010 eV a copy on average over 216 counts (4% of their mean change with coverage), and 0.24 at worst, where no atom of the slab had moved by over 0.8 Å. Where one had, it was 0.037 eV a copy on average over 69 counts (11% of their mean change with coverage), and 0.23 at worst.", "In 54 random cases with no spin in the narrower cells, VASP's r²SCAN+rVV10 gave the changes in a copy's mean energy with coverage within 0.011 eV of this program's on average (2.4% of their mean size), and 0.05 eV at worst."], "search": "At each count the learned potential PET-MAD began 64 to 96 relaxations, of ordered and random arrangements and of changes to the lowest. Another learned potential also ranked the lowest, with short anneals. DFT relaxed up to 4 of each count, and a lower one may exist.", "reaction": "½ N2(g) → N*", "how_to_read": "A further copy's energy is the mean for those added since the row before. Structures have z from the clean slab's highest atom. Only the last listed copy vibrates, with everything else still, and it needn't be a typical one.", "clean_face_in_rev-vdW-DF2": {"sides_Å": [[10.79, 0.0], [-4.15, 9.96]], "repeats_of_its_smallest_cell": 12, "work_function_eV": 3.36, "highest_atoms_Å": "Ru 2.91 7.06 -1.26; Ru 5.40 5.40 -1.26; Ru 7.89 3.74 -1.26; Ru -1.25 6.23 -1.26; Ru 1.25 4.57 -1.26; Ru 3.74 2.91 -1.26; Ru 6.23 1.25 -1.26; Ru 4.57 9.55 -1.26; Ru -0.42 2.08 -1.26; Ru 2.08 0.42 -1.26; Ru 0.42 8.72 -1.26; Ru 7.06 7.89 -1.26; Al 2.49 9.13 0.00; Al 4.98 7.47 0.00; Al 7.47 5.81 0.00; Al -1.66 8.30 0.00; Al 0.83 6.64 0.00; Al 3.32 4.98 0.00; Al 5.81 3.32 0.00; Al 8.30 1.66 0.00; Al -0.83 4.15 0.00; Al 1.66 2.49 0.00; Al 4.15 0.83 0.00; Al 0.00 0.00 0.00"}, "layers": [{"copies": 1, "per_nm²": 0.9, "each_further_copy_eV": {"rev-vdW-DF2": -0.61, "r²SCAN+rVV10": -0.54, "optB88-vdW": -0.66, "RPBE": -0.27, "range": "0.39 eV, 75% of their mean size (0.12 eV without RPBE)", "signs": "agree"}, "in_rev-vdW-DF2": {"copies_by_their_bonds": {"N to 4 Al and 1 Ru": 1}, "bonds_to_the_slab_Å": {"N–Al": "2.04", "N–Ru": "2.33"}, "mean_bader_charge_e": -2.19, "work_function_eV": 3.62, "largest_move_of_a_slab_atom_Å": 0.32, "the_last_copy's_wavenumbers_cm-1": "359 362 422", "structure_Å": "N 7.06 7.89 0.76"}}, {"copies": 4, "per_nm²": 3.7, "each_further_copy_eV": {"rev-vdW-DF2": -0.62, "r²SCAN+rVV10": -0.6, "optB88-vdW": -0.68, "RPBE": -0.19, "range": "0.49 eV, 94% of their mean size (0.08 eV without RPBE)", "signs": "agree"}, "mean_of_all_copies_eV": {"rev-vdW-DF2": -0.62, "r²SCAN+rVV10": -0.58, "optB88-vdW": -0.68, "RPBE": -0.21}, "in_rev-vdW-DF2": {"copies_by_their_bonds": {"N to 4 Al and 1 Ru": 3, "N to 2 Al and 2 Ru": 1}, "bonds_to_the_slab_Å": {"N–Al": "1.82 to 2.19", "N–Ru": "2.17 to 2.32"}, "to_the_nearest_other_copy_Å": "3.04 to 3.43", "mean_bader_charge_e": -2.09, "work_function_eV": 4.06, "largest_move_of_a_slab_atom_Å": 0.56, "the_last_copy_is_bonded": "N to 4 Al and 1 Ru", "the_last_copy's_wavenumbers_cm-1": "306 421 512", "structure_Å": "N 6.26 1.24 0.79; N -0.85 9.62 0.44; N 6.99 7.91 0.79; N 3.74 2.94 0.78"}}, {"copies": 6, "per_nm²": 5.6, "each_further_copy_eV": {"rev-vdW-DF2": -0.73, "r²SCAN+rVV10": -0.86, "optB88-vdW": -0.8, "RPBE": -0.13, "range": "0.73 eV, 116% of their mean size (0.13 eV without RPBE)", "signs": "agree"}, "mean_of_all_copies_eV": {"rev-vdW-DF2": -0.66, "r²SCAN+rVV10": -0.67, "optB88-vdW": -0.72, "RPBE": -0.18}, "in_rev-vdW-DF2": {"copies_by_their_bonds": {"N to 2 Al and 2 Ru": 3, "N to 4 Al and 1 Ru": 2, "N to 3 Al and 1 Ru": 1}, "bonds_to_the_slab_Å": {"N–Al": "1.81 to 2.23", "N–Ru": "2.15 to 2.34"}, "to_the_nearest_other_copy_Å": "2.88 to 3.17", "mean_bader_charge_e": -1.97, "work_function_eV": 4.08, "largest_move_of_a_slab_atom_Å": 0.69, "the_last_copy_is_bonded": "N to 2 Al and 2 Ru", "the_last_copy's_wavenumbers_cm-1": "391 412 831", "structure_Å": "N 1.29 4.20 0.91; N 3.80 2.79 0.84; N -1.10 6.28 0.81; N 9.14 3.05 0.34; N 4.16 6.04 0.39; N 6.68 4.58 0.32"}}, {"copies": 8, "per_nm²": 7.4, "each_further_copy_eV": {"rev-vdW-DF2": -0.8, "r²SCAN+rVV10": -0.91, "optB88-vdW": -0.85, "RPBE": -0.33, "range": "0.58 eV, 80% of their mean size (0.11 eV without RPBE)", "signs": "agree"}, "mean_of_all_copies_eV": {"rev-vdW-DF2": -0.69, "r²SCAN+rVV10": -0.73, "optB88-vdW": -0.75, "RPBE": -0.22}, "in_rev-vdW-DF2": {"copies_by_their_bonds": {"N to 4 Al and 1 Ru": 4, "N to 2 Al and 2 Ru": 4}, "bonds_to_the_slab_Å": {"N–Al": "1.77 to 2.15", "N–Ru": "2.14 to 2.31"}, "to_the_nearest_other_copy_Å": "2.92 to 3.41", "mean_bader_charge_e": -1.99, "work_function_eV": 4.27, "largest_move_of_a_slab_atom_Å": 0.54, "the_last_copy_is_bonded": "N to 2 Al and 2 Ru", "the_last_copy's_wavenumbers_cm-1": "318 375 916", "structure_Å": "N 3.75 2.95 0.84; N -1.26 6.16 0.81; N 1.23 4.54 0.83; N 4.55 9.61 0.83; N 0.91 1.22 0.39; N 1.62 7.86 0.30; N -0.81 9.53 0.31; N 4.06 6.27 0.39"}}, {"copies": 10, "per_nm²": 9.3, "each_further_copy_eV": {"rev-vdW-DF2": -0.84, "r²SCAN+rVV10": -0.98, "optB88-vdW": -0.93, "RPBE": -0.31, "range": "0.67 eV, 88% of their mean size (0.14 eV without RPBE)", "signs": "agree"}, "mean_of_all_copies_eV": {"rev-vdW-DF2": -0.72, "r²SCAN+rVV10": -0.78, "optB88-vdW": -0.79, "RPBE": -0.24}, "in_rev-vdW-DF2": {"copies_by_their_bonds": {"N to 4 Al and 1 Ru": 5, "N to 2 Al and 2 Ru": 5}, "bonds_to_the_slab_Å": {"N–Al": "1.77 to 2.20", "N–Ru": "2.14 to 2.29"}, "to_the_nearest_other_copy_Å": "2.94 to 2.97", "mean_bader_charge_e": -2.0, "work_function_eV": 4.29, "largest_move_of_a_slab_atom_Å": 0.54, "the_last_copy_is_bonded": "N to 2 Al and 2 Ru", "the_last_copy's_wavenumbers_cm-1": "368 396 916", "structure_Å": "N 6.21 1.27 0.84; N 7.11 7.84 0.85; N 0.92 1.21 0.39; N 1.63 7.86 0.29; N 6.57 4.61 0.37; N -0.80 9.52 0.30; N 1.26 4.55 0.85; N 3.72 2.91 0.85; N -1.23 6.18 0.83; N 4.12 6.22 0.32"}}, {"copies": 12, "per_nm²": 11.2, "each_further_copy_eV": {"rev-vdW-DF2": -0.99, "r²SCAN+rVV10": -1.16, "optB88-vdW": -1.07, "RPBE": -0.47, "range": "0.69 eV, 75% of their mean size (0.17 eV without RPBE)", "signs": "agree"}, "mean_of_all_copies_eV": {"rev-vdW-DF2": -0.77, "r²SCAN+rVV10": -0.84, "optB88-vdW": -0.83, "RPBE": -0.28}, "in_rev-vdW-DF2": {"copies_by_their_bonds": {"N to 2 Al and 2 Ru": 6, "N to 4 Al and 1 Ru": 6}, "bonds_to_the_slab_Å": {"N–Al": "1.78 to 2.00", "N–Ru": "2.16 to 2.28"}, "to_the_nearest_other_copy_Å": "2.99", "mean_bader_charge_e": -2.01, "work_function_eV": 4.31, "largest_move_of_a_slab_atom_Å": 0.44, "the_last_copy_is_bonded": "N to 2 Al and 2 Ru", "the_last_copy's_wavenumbers_cm-1": "371 401 907", "structure_Å": "N 1.66 7.89 0.30; N 4.57 9.55 0.86; N 1.25 4.56 0.86; N 7.06 7.89 0.86; N 3.74 2.90 0.86; N 6.23 1.24 0.86; N -1.24 6.23 0.86; N 9.13 2.90 0.30; N -0.83 9.55 0.30; N 0.83 1.25 0.30; N 4.15 6.23 0.30; N 6.64 4.56 0.30"}}], "denser_layers": "With 13 copies PET-MAD's relaxations left no such layer: two copies came within bonding distance (32 starts). DFT didn't try that count. So the last row is where the search ended, and a real layer may saturate before or after it.", "whether_the_methods_agree_on_further_copies": {"margin_eV": 0.05, "on_each_member's_sign": {"agree": 6, "disagree": 0}, "on_each_pair's_order": {"agree": 10, "disagree": 3, "too_close_to_tell": 2}}, "run_times": ["a search for a fragment's layers with the learned potential PET-MAD (98 atoms): 1,034 s on 16 vCPUs (AMD EPYC).", "anneals by molecular dynamics, and relaxations with a learned potential, and not DFT, 6 runs (85 to 96 atoms): 39 to 136 s each on one shared H100.", "relaxations with a learned potential, and not DFT, 6 runs (85 to 96 atoms): 1 to 2 s each on one shared H100.", "rev-vdW-DF2 relaxation of a slab in our DFT code, 23 runs (84 to 96 atoms): 28 to 87 s each on 16 vCPUs (AMD EPYC).", "rev-vdW-DF2 single point on a slab in our DFT code, with a search for lower electronic states, 8 runs (84 to 96 atoms): 15 to 329 s each on 16 vCPUs (AMD EPYC).", "r²SCAN+rVV10 single point on a slab in our DFT code, with a search for lower electronic states, 7 runs (84 to 96 atoms): 109 to 164 s each on 16 vCPUs (AMD EPYC).", "optB88-vdW single point on a slab in our DFT code, with a search for lower electronic states, 7 runs (84 to 96 atoms): 25 to 52 s each on 16 vCPUs (AMD EPYC).", "RPBE single point on a slab in our DFT code, with a search for lower electronic states, 7 runs (84 to 96 atoms): 26 to 43 s each on 16 vCPUs (AMD EPYC).", "rev-vdW-DF2 force constants of an adsorbate by finite differences in our DFT code, 6 runs (85 to 96 atoms): 68 to 101 s each on 16 vCPUs (AMD EPYC)."]}